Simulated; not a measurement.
{"formula": "LiTlNpCl6", "space_group": "P-31c", "property": "Bader charges", "method": {"name": "r²SCAN+U (U = 1 eV on Np), with Bader's analysis of the density", "program": "our DFT code", "known_error": "In our tests on over 100 crystals, our DFT code's and VASP's mean charges of an element differed by 0.01 e in the median, and by about 0.3 e at most, in perchlorates, where our DFT code's match a calculation with all the electrons."}, "notes": ["A Bader charge is not an oxidation state: in a salt it's usually smaller, and in an alloy it also counts how the atoms share the space.", "Our own script averages the atoms' charges, and gives any maximum of the density on a bond between two like atoms of a non-metal or metalloid to those atoms.", "The values leave out spin–orbit coupling.", "The remaining notes are on the crystal's structure and ground state.", "The ground state's moments on neptunium are the spins alone, without the orbital moments that spin–orbit coupling brings. The real moments on neptunium, and their order, may be quite different, or they may vanish.", "With spin–orbit coupling a gap in r²SCAN+U is usually too narrow, so it needn't be nearer the real one than the gap without.", "r²SCAN+U can choose the wrong magnetic order, or give one to a crystal that really has none."], "caution": "The crystal's structure or ground state is in some doubt; see the notes after the results.", "structure": {"cell": {"a": 6.742, "c": 14.094}, "sites": [["Li", "2c", "1/3", "2/3", 0.25], ["Tl", "2b", 0, 0, 0], ["Np", "2d", "2/3", "1/3", 0.25], ["Cl", "12i", -0.0027, 0.3649, 0.6448]], "relaxed_in": "r²SCAN+U (U = 1 eV on Np)", "starting_structure": "a calculated one from the Alexandria database"}, "values": {"mean_charges_e": {"Li": 0.92, "Tl": 0.81, "Np": 2.36, "Cl": -0.68}, "mean_basin_volumes_Å3": {"Li": 3.8, "Tl": 34.0, "Np": 18.4, "Cl": 34.3}}, "ground_state": {"method": "r²SCAN+U", "program": "our DFT code", "energy_above_hull_meV_per_atom": 1, "magnetic_order": "ferromagnetic", "kind_of_order_is_decided_in_this_method": false}, "notes_on_the_results": {"notes": ["The basins leave out 5% of the cell, where the density is under 0.001 electrons per bohr³.", "The remaining notes are on the crystal's structure and ground state.", "The magnetic order is undecided, since the lowest states are too close to rank with confidence.", "The gap depends on the order: in r²SCAN+U and on the same k-points, another state, with opposed spins and no net moment, has a gap that is 0.06 eV wider."]}, "run_times": {"this_property": ["Our DFT code, r²SCAN+U single point with Bader charges (18 atoms, 75 k-points, spin-polarised): 49 s on 16 vCPUs (Intel Xeon)."]}}